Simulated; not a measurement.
{"material": "amorphous Ni₃₄Zr₂₅Ti₂₄P₁₇", "nominal_atomic_percent": {"Ni": 34.0, "P": 17.0, "Ti": 24.0, "Zr": 25.0}, "how_its_cells_were_made": "The learned potential PET-MAD-S 1.6 cooled 6 melts of about 100 atoms (starting temperature 2200 to 2400 K) at 24 to 27 K/ps, with its pressure corrected to DFT's, to 45% of their starting temperature, and then to 300 K in a few ps. VASP, in r²SCAN at one k-point, without spin, then relaxed each glass's atoms and volume at 0 K. So fast a quench leaves more disorder than a real glass has, and the composition may really crystallise or unmix.", "cell": "Number 6 of 6. One cell's values scatter about the glass's.", "atoms_in_the_cell": {"Ni": 35, "P": 18, "Ti": 25, "Zr": 26}, "structure": {"method": "A learned potential's quench, relaxed in r²SCAN by VASP.", "cubic_cell_side_angstrom": 11.674, "positions_angstrom": {"Ni": [[0.25, 6.16, 8.34], [1.36, 10.5, 7.86], [4.65, 1.41, 1.73], [9.89, 2.51, 1.47], [1.54, 0.29, 11.35], [3.33, 1.64, 3.68], [9.14, 3.28, 10.99], [11.44, 8.8, 8.62], [9.98, 4.14, 3.54], [11.63, 7.68, 6.42], [6.05, 2.74, 7.21], [5.6, 9.93, 10.2], [8.1, 4.1, 7.21], [2.18, 1.83, 1.4], [7.5, 1.59, 5.46], [7.13, 11.1, 4.21], [4.8, 11.38, 3.47], [8.95, 11.65, 9.16], [7.95, 3.82, 2.1], [4.32, 5.9, 4.96], [9.79, 7.15, 7.94], [6.43, 1.64, 3.29], [5.12, 3.45, 4.67], [1.05, 8.05, 10.71], [6.98, 8.69, 3.28], [2.35, 9.02, 6.1], [0.44, 6.02, 0.39], [4.66, 10.14, 5.83], [6.67, 6.89, 4.97], [9.79, 2.87, 5.78], [9.08, 8.23, 5.65], [11.23, 4.47, 10.07], [8.37, 1.76, 7.52], [0.49, 4.06, 5.11], [7.82, 7.12, 9.73]], "P": [[10.71, 7.75, 4.16], [2.72, 6.79, 3.39], [6.74, 5.09, 8.96], [4.52, 5.86, 0.01], [4.46, 9.7, 0.42], [1.79, 2.24, 5.15], [5.67, 3.46, 2.44], [1.3, 4.25, 1.39], [2.49, 2.44, 10.85], [7.03, 0.14, 10.62], [4.47, 1.43, 8.21], [11.22, 11.44, 4.13], [10.9, 11.33, 7.97], [8.69, 6.97, 0.19], [3.34, 5.81, 7.98], [6.63, 8.84, 8.48], [1.15, 9.7, 0.78], [9.36, 10.41, 1.06]], "Ti": [[10.59, 7.08, 10.23], [9.07, 11.49, 6.08], [6.8, 2.06, 0.59], [2.95, 11.21, 1.81], [0.12, 2.6, 11.56], [0.6, 4.01, 7.62], [2.07, 7.99, 8.33], [2.59, 9.97, 10.36], [3.83, 10.48, 7.99], [0.26, 5.85, 3.08], [11.49, 11.56, 1.66], [5.53, 5.14, 6.84], [11.49, 1.31, 6.16], [11.38, 9.87, 6.02], [9.32, 9.8, 3.52], [3.88, 3.64, 0.78], [4.57, 7.83, 6.69], [7.24, 2.48, 9.5], [7.52, 6.8, 7.22], [9.06, 9.38, 7.93], [6.96, 9.34, 5.8], [10.06, 4.92, 0.96], [9.2, 0.89, 11.56], [9.21, 4.92, 9.03], [8.21, 9.46, 10.64]], "Zr": [[5.37, 5.96, 2.69], [1.78, 1.19, 8.71], [10.76, 8.14, 1.33], [7.54, 4.07, 4.63], [8.93, 1.19, 3.31], [11.14, 10.49, 10.5], [4.43, 8.87, 3.65], [0.23, 2.34, 3.07], [4.54, 3.8, 9.58], [1.14, 9.05, 3.42], [1.91, 6.32, 5.81], [7.0, 4.96, 11.56], [2.82, 4.14, 3.49], [6.66, 10.93, 1.49], [8.57, 6.61, 3.03], [3.33, 3.46, 6.64], [2.27, 11.32, 5.01], [10.37, 2.14, 8.85], [2.03, 5.27, 10.31], [4.9, 7.23, 9.55], [4.44, 0.66, 10.81], [5.09, 0.95, 5.58], [6.68, 11.46, 7.99], [6.36, 7.95, 0.76], [2.8, 7.62, 0.98], [10.13, 5.55, 5.86]]}}, "density": {"method": "The volume that VASP's r²SCAN gave after the learned potential's quench.", "known_error": "Against 31 measured amorphous metals it was 3% high on average, and its root-mean-square error in a change was 9%.", "g_per_cm3": 6.45}, "resistivity": {"method": "Calculated by the Kubo–Greenwood formula, in r²SCAN without spin, by our plane-wave PAW DFT code, at 500 eV on a shifted 3×3×3 mesh. The formula's delta function is broadened to a half-width of 0.1 eV at 1/e of its height. The conductivity is averaged over the axes. The structure is VASP's relaxed one, with no thermal motion, so the temperature enters only by the Fermi function. Spin–orbit coupling, localisation beyond the cell, and a real sample's impurities, voids and surfaces are left out.", "known_error": "It narrowly missed our bar on 93 measured amorphous metals with under 40% of Mn, Fe and Co. It was about 10% low on average, and the root-mean-square error of the logarithm was 26% (32% among films), against 53% for one constant. By a split made afterwards, the 71 that are based on transition metals give 21% against 28%, with 83% of clearly different pairs in the right order, where our bar is 85%. All ten that measure over 300 µΩ cm came out at 0.4 to 0.7 of that. Only one of the 93 held nitrogen, and none was a boride or phosphide of an early transition metal.", "cautions": ["Some of these results are doubtful; see the notes after them."], "at_300_k_microohm_cm": 220.0, "at_other_broadenings_microohm_cm": {"0.05 eV": 255.0, "0.2 eV": 204.0, "0.4 eV": 196.0}, "notes_on_the_results": {"cautions": ["In this cell, the program found no broadening at which the conductivity is level at 300 K.", "The ten checked alloys that were calculated at over 200 µΩ cm came out at 0.5 to 1.4 of their measured values, and mostly too low."]}}, "density_of_states": {"method": "Our sums over the same levels, in r²SCAN without spin, by our plane-wave PAW DFT code, each broadened by exp(−x²/s²) with s = 0.15 eV, and counting both spins.", "known_error": "It wasn't checked against measurements. A measured Sommerfeld coefficient is larger than the bare one, by the electrons' coupling to vibrations and spins.", "at_the_fermi_level_per_ev_and_atom": 0.72}, "run_times": ["r²SCAN ground state and Kubo–Greenwood sums in our DFT code (104 atoms): 331 s on 16 vCPUs (AMD EPYC)."]}